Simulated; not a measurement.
{"material": "amorphous SiO₂/largely crystalline HfO₂ with an oxide layer of 75% Sn and 25% Al", "family": "dipole layers between amorphous silica and largely crystalline hafnia", "design": {"dopant": "Sn", "codopant": "Al", "share": 25}, "added_cations_1e14_per_cm2": {"Al": 1.81, "Sn": 5.44}, "method": "Learned potentials made this structure. NEP89 quenched the two films, and PET-MAD relaxed them, and then, with every mass set to 25 u, melted the middle of the stack at 5000 K, held it at 3200 K for 4.5 ps, cooled it to 1400 K in 9 ps and then to 100 K, and relaxed it. r²SCAN at 500 eV (PAW, Γ point, dipole correction) then relaxed it for up to 12 steps, towards 0.12 eV/Å. Atoms tagged 0 stayed where the potentials put them, and those tagged 2 moved as one body. The undoped stacks' and crystalline oxides' values were calculated beforehand in the DFT code, with the same PAW files. A threshold shift is the vacuum step of a blank, which is the same stack with a layer of HfO₂, less this stack's.", "check_against_measurements": "This method missed its check: for six elements, differences between mean shifts were 0.32 V off, where 0.25 was allowed and predicting no change gives 0.44. That supports a large change's direction, and not its size. The other quantities are unchecked. Measured with Al alone, in other stacks: +40 mV for each 10¹⁴/cm² (Suarez-Segovia et al., IEEE Electron Device Letters), and +0.12 V for 0.56 nm of its oxide (Zheng et al., IEEE Transactions on Electron Devices, 2022). No measured shift was compared for Sn.", "limits": "There is no silicon channel, gate metal or fixed charge, and the layer was put at the interface by hand. The potentials have no explicit long-range electrostatics. PET-MAD's energies favour large dipoles more than r²SCAN's do, so it probably exaggerates differences between layers. The slab's free faces can set its gap. The melt's height is fixed by an assumed volume for each oxide, which the added thickness mostly repeats.", "note": "This is one small glass. Its step scatters from glass to glass by 0.6 to 1.2 V, depending on the layer, so only the mean of many is a prediction. A state's shares are as the DFT code divides it among the atoms, and another division would give other shares.", "zero_of_the_shifts": "The blank only adds HfO₂ to HfO₂, which should shift nothing, yet its vacuum step lies 0.26 ± 0.05 V from that of the stack with no layer, for an unknown cause. So the zero of these shifts is unsure by about that much, and those from the blank were mostly more negative than the measured ones.", "threshold_shift_of_all_cells_V": {"mean": 0.015, "standard_error": 0.067, "cells": 117, "mean_from_the_stack_with_no_layer": 0.282}, "r2SCAN": {"vacuum_step_hafnia_less_silica_eV": -1.359, "slab_gap_eV": 2.451, "highest_filled_state_shares": {"Si": 0.0, "O": 0.95, "Hf": 0.04, "Al": 0.0, "Sn": 0.01}, "lowest_empty_state_shares": {"Si": 0.01, "O": 0.51, "Hf": 0.03, "Al": 0.0, "Sn": 0.45}, "threshold_shift_V": -0.149, "largest_force_left_eV_per_angstrom": 0.083, "dopants": {"Al": {"effective_coordination_number": 3.97, "oxygen_bond_angstrom": 1.75, "share_of_its_oxygens_on_Si": 0.43, "share_of_its_oxygens_on_Hf": 0.14}, "Sn": {"effective_coordination_number": 4.67, "oxygen_bond_angstrom": 2.014, "share_of_its_oxygens_on_Si": 0.27, "share_of_its_oxygens_on_Hf": 0.45}}, "Si_O_Si_bridges": 42, "oxygens_on_one_Si": 12, "O_O_bonds": 0}, "structure_from_the_learned_potentials": {"cell_angstrom": [10.5, 10.5, 29.0], "elements": "Si O O O O O O Si O Si O O Si O Si Si O O O O O O O Si O Si Si Si O Si O O Si O Si O O O Si Si O O O O O O Si Si O O O O O O Si Si O O O O O Si Si O O O O Si O Si O Si O Hf Hf O Hf Hf Hf O O Hf Hf O O Hf Hf O Hf O O O O O O O Hf O Hf Hf O O O Hf O O O O O O Hf O O Hf O O O Hf O O O Hf O O O Hf O Hf O O O O O O O Hf Hf O Hf Hf O O O O O O Al O O O Al O Sn Sn O O Sn Sn O O O O O O Sn Sn O", "tags": "00010101010100010110011010101001110000010110100111100011001011001011111012222121222122121121212221111221221122111111122222211221112121211221211111111111111111111111111", "positions_angstrom": [[4.192, 7.309, 6.178], [10.113, 2.678, 6.854], [5.676, 0.878, 5.056], [4.303, 4.511, 12.126], [7.445, 2.252, 6.562], [4.414, 7.118, 12.341], [2.158, 2.069, 6.333], [3.603, 7.989, 11.156], [2.629, 6.923, 5.951], [10.253, 1.616, 11.456], [1.363, 6.406, 8.279], [2.816, 6.775, 10.374], [7.486, 5.762, 8.513], [6.693, 7.176, 8.4], [5.198, 10.013, 5.876], [8.14, 0.363, 9.654], [8.448, 8.192, 6.312], [7.878, 5.442, 10.033], [7.984, 7.831, 11.42], [10.499, 6.681, 5.911], [5.989, 3.708, 5.189], [3.261, 2.732, 10.613], [0.429, 7.653, 10.537], [3.377, 1.341, 7.129], [1.032, 7.101, 13.085], [1.363, 6.176, 6.651], [6.183, 1.131, 16.369], [5.959, 2.256, 5.939], [4.844, 10.253, 12.317], [1.162, 3.162, 7.015], [6.44, 9.789, 6.897], [9.232, 5.591, 12.248], [1.308, 6.443, 9.893], [9.138, 0.475, 10.958], [8.837, 1.728, 7.159], [5.156, 6.067, 5.819], [8.263, 9.516, 8.715], [6.666, 4.734, 7.559], [5.213, 7.354, 9.016], [10.39, 4.527, 11.851], [4.788, 8.552, 5.272], [5.528, 2.207, 11.909], [5.189, 5.994, 10.002], [4.737, 2.256, 7.039], [6.652, 0.437, 10.288], [1.644, 3.34, 8.57], [6.424, 5.077, 5.965], [6.065, 0.671, 11.81], [7.281, 0.29, 12.854], [10.491, 9.438, 12.46], [9.699, 3.147, 11.334], [8.926, 6.031, 7.829], [8.643, 1.626, 8.767], [3.774, 10.405, 6.545], [4.062, 2.914, 12.012], [7.96, 6.213, 11.474], [4.245, 7.67, 7.776], [7.83, 5.786, 5.464], [4.747, 8.497, 10.104], [1.404, 4.589, 6.328], [0.75, 4.269, 13.246], [0.948, 8.268, 11.986], [8.938, 6.659, 6.319], [8.978, 0.225, 6.547], [5.931, 5.896, 15.218], [2.813, 1.052, 8.626], [0.793, 5.078, 10.614], [2.162, 2.17, 9.601], [0.972, 1.455, 10.412], [5.131, 5.773, 11.635], [6.619, 5.722, 12.247], [8.029, 9.513, 7.105], [0.732, 1.694, 19.891], [9.527, 1.532, 23.517], [4.279, 9.365, 22.416], [0.78, 7.926, 23.94], [6.028, 1.53, 23.517], [2.386, 0.516, 19.8], [9.527, 6.781, 23.516], [4.115, 9.564, 20.256], [2.529, 8.249, 22.123], [7.777, 9.368, 22.419], [2.528, 6.778, 23.513], [4.634, 6.493, 19.198], [0.775, 5.486, 23.882], [0.778, 4.115, 22.414], [2.624, 5.483, 19.809], [7.773, 5.488, 23.889], [7.978, 3.087, 18.063], [7.618, 1.565, 19.476], [7.779, 2.68, 23.943], [9.516, 9.617, 18.334], [6.028, 3.001, 22.128], [5.835, 8.681, 14.598], [7.779, 7.93, 23.944], [4.277, 7.927, 23.942], [7.776, 4.118, 22.417], [2.432, 8.935, 11.691], [9.417, 5.44, 19.765], [5.971, 0.321, 19.738], [7.802, 9.692, 20.304], [2.528, 2.998, 22.122], [4.276, 2.677, 23.942], [1.475, 2.249, 14.255], [7.773, 0.239, 23.892], [9.516, 0.279, 21.932], [5.947, 3.663, 18.528], [3.343, 9.007, 14.323], [0.78, 2.677, 23.941], [2.523, 0.274, 21.931], [4.097, 8.294, 18.631], [7.873, 4.166, 20.27], [2.223, 7.292, 19.124], [4.149, 2.846, 18.646], [3.162, 2.426, 13.253], [3.935, 8.149, 16.655], [9.858, 4.161, 18.293], [0.778, 9.365, 22.415], [9.527, 8.253, 22.128], [6.023, 0.278, 21.932], [0.775, 0.236, 23.884], [4.278, 4.116, 22.415], [2.524, 5.524, 21.93], [6.002, 9.075, 18.63], [9.623, 5.623, 15.441], [6.028, 6.778, 23.516], [6.022, 5.527, 21.93], [6.164, 5.282, 19.726], [7.598, 7.791, 16.8], [2.825, 5.96, 15.04], [4.278, 0.236, 23.887], [1.05, 3.396, 15.862], [6.029, 8.251, 22.128], [2.426, 9.681, 18.12], [9.516, 5.528, 21.931], [0.853, 2.864, 17.769], [9.495, 0.624, 19.673], [9.528, 3.002, 22.128], [2.528, 1.529, 23.514], [7.945, 8.31, 18.751], [4.278, 5.485, 23.886], [0.79, 4.806, 20.335], [5.336, 1.176, 17.835], [4.263, 4.268, 20.316], [9.787, 7.139, 18.821], [0.159, 1.484, 13.0], [4.805, 10.042, 14.05], [7.078, 2.501, 16.389], [5.111, 0.856, 15.18], [4.243, 1.56, 20.132], [7.325, 8.988, 15.519], [2.553, 4.201, 18.302], [0.902, 5.848, 14.6], [8.564, 9.286, 12.65], [2.543, 1.704, 18.093], [7.566, 6.766, 19.952], [4.412, 7.189, 14.877], [2.33, 9.435, 15.987], [0.806, 9.593, 20.225], [1.755, 0.697, 15.418], [7.648, 5.213, 17.795], [8.565, 8.528, 14.424], [0.908, 8.155, 16.443], [7.242, 10.426, 16.437], [7.765, 5.99, 15.966], [0.712, 8.454, 18.436], [9.624, 1.751, 17.883]]}, "structure_after_r2SCAN": {"cell_angstrom": [10.5, 10.5, 29.0], "elements": "Si O O O O O O Si O Si O O Si O Si Si O O O O O O O Si O Si Si Si O Si O O Si O Si O O O Si Si O O O O O O Si Si O O O O O O Si Si O O O O O Si Si O O O O Si O Si O Si O Hf Hf O Hf Hf Hf O O Hf Hf O O Hf Hf O Hf O O O O O O O Hf O Hf Hf O O O Hf O O O O O O Hf O O Hf O O O Hf O O O Hf O O O Hf O Hf O O O O O O O Hf Hf O Hf Hf O O O O O O Al O O O Al O Sn Sn O O Sn Sn O O O O O O Sn Sn O", "tags": "00010101010100010110011010101001110000010110100111100011001011001011111012222121222122121121212221111221221122111111122222211221112121211221211111111111111111111111111", "positions_angstrom": [[4.192, 7.309, 6.178], [10.113, 2.678, 6.854], [5.676, 0.878, 5.056], [4.336, 4.492, 12.135], [7.445, 2.252, 6.562], [4.375, 7.086, 12.33], [2.158, 2.069, 6.333], [3.574, 7.959, 11.128], [2.629, 6.923, 5.951], [10.227, 1.609, 11.406], [1.363, 6.406, 8.279], [2.802, 6.733, 10.364], [7.486, 5.762, 8.513], [6.693, 7.176, 8.4], [5.198, 10.013, 5.876], [8.131, 0.361, 9.633], [8.448, 8.192, 6.312], [7.857, 5.4, 10.022], [7.992, 7.824, 11.316], [10.499, 6.681, 5.911], [5.989, 3.708, 5.189], [3.307, 2.751, 10.568], [0.405, 7.611, 10.548], [3.377, 1.341, 7.129], [1.051, 7.043, 13.089], [1.363, 6.176, 6.651], [6.05, 1.077, 16.184], [5.959, 2.256, 5.939], [4.807, 10.241, 12.208], [1.162, 3.162, 7.015], [6.44, 9.789, 6.897], [9.231, 5.58, 12.193], [1.291, 6.419, 9.884], [9.154, 0.427, 10.919], [8.837, 1.728, 7.159], [5.156, 6.067, 5.819], [8.263, 9.516, 8.715], [6.666, 4.734, 7.559], [5.213, 7.354, 9.016], [10.355, 4.494, 11.775], [4.788, 8.552, 5.272], [5.538, 2.195, 11.919], [5.185, 5.992, 10.0], [4.737, 2.256, 7.039], [6.647, 0.455, 10.258], [1.644, 3.34, 8.57], [6.424, 5.077, 5.965], [6.056, 0.657, 11.779], [7.268, 0.242, 12.807], [10.488, 9.382, 12.498], [9.649, 3.123, 11.25], [8.926, 6.031, 7.829], [8.643, 1.626, 8.767], [3.774, 10.405, 6.545], [4.074, 2.903, 11.986], [7.96, 6.214, 11.434], [4.245, 7.67, 7.776], [7.83, 5.786, 5.464], [4.732, 8.482, 10.104], [1.404, 4.589, 6.328], [0.724, 4.214, 13.147], [0.936, 8.212, 11.997], [8.938, 6.659, 6.319], [8.978, 0.225, 6.547], [5.799, 5.832, 15.106], [2.813, 1.052, 8.626], [0.776, 5.037, 10.556], [2.179, 2.179, 9.595], [1.0, 1.47, 10.428], [5.14, 5.759, 11.626], [6.625, 5.762, 12.24], [8.029, 9.513, 7.105], [0.57, 1.635, 19.661], [9.351, 1.477, 23.294], [4.103, 9.31, 22.193], [0.604, 7.871, 23.718], [5.852, 1.475, 23.295], [2.232, 0.455, 19.585], [9.351, 6.726, 23.293], [3.931, 9.509, 20.036], [2.353, 8.194, 21.901], [7.601, 9.313, 22.196], [2.352, 6.723, 23.29], [4.451, 6.419, 18.982], [0.598, 5.43, 23.66], [0.602, 4.06, 22.192], [2.451, 5.42, 19.599], [7.597, 5.433, 23.667], [7.819, 3.024, 17.871], [7.457, 1.5, 19.272], [7.603, 2.625, 23.72], [9.356, 9.538, 18.101], [5.852, 2.946, 21.905], [5.693, 8.623, 14.453], [7.603, 7.874, 23.721], [4.101, 7.871, 23.719], [7.6, 4.063, 22.195], [2.399, 8.9, 11.65], [9.246, 5.373, 19.548], [5.804, 0.263, 19.522], [7.644, 9.635, 20.083], [2.352, 2.943, 21.9], [4.1, 2.622, 23.719], [1.417, 2.246, 14.149], [7.597, 0.184, 23.669], [9.34, 0.224, 21.71], [5.78, 3.61, 18.308], [3.202, 8.968, 14.159], [0.604, 2.622, 23.718], [2.347, 0.219, 21.708], [3.936, 8.221, 18.431], [7.696, 4.101, 20.044], [2.047, 7.233, 18.928], [3.985, 2.795, 18.433], [3.121, 2.391, 13.179], [3.78, 8.089, 16.465], [9.702, 4.072, 18.1], [0.602, 9.31, 22.192], [9.35, 8.198, 21.905], [5.847, 0.223, 21.709], [0.598, 0.181, 23.662], [4.102, 4.061, 22.192], [2.348, 5.469, 21.708], [5.832, 9.01, 18.436], [9.476, 5.532, 15.249], [5.852, 6.723, 23.294], [5.846, 5.472, 21.707], [5.987, 5.221, 19.512], [7.423, 7.721, 16.628], [2.772, 5.826, 14.94], [4.102, 0.18, 23.664], [0.952, 3.454, 15.706], [5.853, 8.196, 21.906], [2.253, 9.61, 17.906], [9.339, 5.473, 21.708], [0.695, 2.786, 17.595], [9.335, 0.548, 19.446], [9.351, 2.947, 21.905], [2.352, 1.474, 23.292], [7.778, 8.241, 18.563], [4.101, 5.429, 23.663], [0.618, 4.744, 20.116], [5.197, 1.118, 17.639], [4.09, 4.203, 20.094], [9.624, 7.07, 18.609], [0.074, 1.46, 12.956], [4.664, 9.982, 13.917], [6.939, 2.446, 16.186], [4.965, 0.81, 15.012], [4.081, 1.508, 19.917], [7.183, 8.925, 15.355], [2.366, 4.128, 18.112], [0.832, 5.741, 14.573], [8.556, 9.256, 12.573], [2.395, 1.631, 17.884], [7.395, 6.696, 19.741], [4.292, 7.114, 14.72], [2.171, 9.378, 15.793], [0.625, 9.538, 20.0], [1.605, 0.676, 15.316], [7.515, 5.149, 17.605], [8.436, 8.412, 14.3], [0.788, 8.035, 16.226], [7.104, 10.369, 16.257], [7.644, 5.934, 15.785], [0.545, 8.38, 18.219], [9.464, 1.67, 17.661]]}, "run_times": ["melt and quench of 2 cells with the learned potential PET-MAD, 64 runs (167 atoms): 3,048 to 6,376 s each on 4 vCPUs (AMD EPYC, Intel Xeon).", "r²SCAN relaxation, 128 runs (167 atoms): 121 to 1,069 s each on 16 vCPUs (AMD EPYC, Intel Xeon).", "HSE06 single point, 2 runs (167 atoms): 649 to 962 s each on 16 vCPUs (Intel Xeon)."]}